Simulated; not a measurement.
{"formula": "Ag2TeO4", "space_group": "C2/c", "property": "elastic stiffness", "method": {"name": "r²SCAN, from the stresses under small strains with the atoms relaxed, at 0 K", "program": "dft", "known_error": "In our tests of r²SCAN on semiconductors and insulators without moments, the bulk modulus was typically 6% from the measured one (167 crystals), and the shear modulus 4%, mostly too high (57). The strained cells have tetrahedra with Blöchl's correction."}, "notes": ["The values leave out spin–orbit coupling.", "The remaining notes are on the crystal's structure and ground state.", "r²SCAN puts Cu's and Ag's filled d levels too high, so such a compound's gap is typically 0.8 to 1.5 eV too narrow, and can close."], "caution": "Some of these results are doubtful; see the notes after them.", "structure": {"cell": {"a": 8.994, "b": 9.294, "c": 13.72, "beta": 90.92}, "sites": [["Ag", "4e", 0, 0.0404, 0.25], ["Ag", "4e", 0, 0.7194, 0.25], ["Ag", "8f", 0.1335, 0.3522, 0.5679], ["Ag", "8f", 0.1774, 0.4399, 0.3252], ["Te", "4a", 0, 0, 0], ["Te", "8f", 0.2064, 0.2932, 0.1042], ["O", "8f", 0.0423, 0.1548, 0.0961], ["O", "8f", 0.0842, 0.4396, 0.1504], ["O", "8f", 0.1213, 0.0756, 0.8927], ["O", "8f", 0.1604, 0.1125, 0.5469], ["O", "8f", 0.1645, 0.3454, 0.9665], ["O", "8f", 0.2363, 0.2862, 0.7749]], "relaxed_in": "r²SCAN", "starting_structure": "a calculated one from the Materials Project"}, "values": {"bulk_modulus_GPa": null, "shear_modulus_GPa": null, "young_modulus_GPa": null, "poisson_ratio": null, "elastically_stable": null, "elastic_constants_GPa": null, "density_g_per_cm3": 7.08}, "ground_state": {"method": "r²SCAN", "program": "dft", "energy_above_hull_meV_per_atom": 0, "magnetic_order": "none"}, "notes_on_the_results": {"notes": ["A strain of about 1% moves atoms by up to 0.18 Å, too far for the stresses to be taken as linear in it, so there are no reliable elastic constants. The crystal is very soft along that motion, or unstable. Atoms of the site Ag1, counting that element's sites in the structure's order, move furthest, one of them roughly along a, under the strain ε₅ = −1.5%, ε₆ = +1.5% (x along a and y in the plane of a and b).", "A linear fit to the stresses all the same gives, in GPa, C₁₁ = 111, C₁₂ = 81.7, C₁₃ = 74.7, C₂₂ = 144, C₂₃ = 64.2, C₃₃ = 119, C₄₄ = 13.1, C₅₅ = 29.1, C₆₆ = 39.2, C₁₅ = 12.2, C₂₅ = 14.8, C₃₅ = 2.9, C₄₆ = −3.2 (atoms relaxed under strains of about 1%, x along a and y in the plane of a and b). Hill's mean of those gives a bulk modulus of 88.6 GPa and a shear modulus of 24.1 GPa. These numbers may be far off, and don't count as results.", "The remaining notes are on the crystal's structure and ground state.", "The ground state's band edges weren't searched for again with spin–orbit coupling, so its gap with that may be too wide."]}, "run_times": {"this_property": ["r²SCAN relaxation in a fixed cell for the elastic constants, 3 runs (42 atoms, 256 k-points): from 6 s (6 steps) to 14 s (12 steps) on one H100 GPU, summing to 29 s.", "r²SCAN relaxation in a fixed cell for the elastic constants, 5 runs (42 atoms, 256 k-points): from 71 s (7 steps) to 1.8 min (8 steps) on 16 vCPUs (AMD EPYC), summing to 7.2 min.", "Together these used 1.9 vCPU-hours and 29 s of an H100."]}}